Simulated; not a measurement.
{"formula": "Li3GaP2", "space_group": "Ibam", "property": "relaxed structure and formation energy", "method": {"name": "r²SCAN", "program": "dft", "known_error": "On compounds other than oxides and halides in our tests, it missed measured formation enthalpies by 0.06 eV per atom and volumes by 1.6% on average. Its competing phases and elements may have used any of our builds. Put on one zero, their energies agreed within 0.13 meV per atom in nine of ten, but about one magnetic run in fifty ended in another state."}, "notes": ["A learned potential took the relaxation's first steps, and DFT finished it. No distortion of lower symmetry was looked for, except any that an order of spins or orbitals brings, so the crystal may be unstable against one.", "The hull is built from a list of measured and predicted phases of these elements, in the same method. Most of those were relaxed by a learned potential and then loosely by DFT, which in a few left the potential's cell as it was.", "A label such as Li1 counts that element's sites, in the structure's order."], "caution": "Some of these results are doubtful; see the notes after them.", "values": {"formation_energy_eV_per_atom": -0.67, "energy_above_hull_meV_per_atom": 78, "cohesive_energy_eV_per_atom": 3.06, "band_gap_eV": 0.68, "gap_is_direct": false, "least_direct_gap_eV": 1.04, "density_g_per_cm3": 2.56, "volume_Å3_per_atom": 16.46, "magnetic_order": "none", "dimensions_of_bonding": 3, "is_polar": false, "nearest_neighbours_Å": {"Ga–P": 2.41, "Li–P": 2.51}, "neighbours": {"Li1": "4 P at 2.51 Å and 2 Ga at 2.65 Å [LiP₄ tetrahedron]", "Li2": "5 P at 2.53 to 3.10 Å, 2 Li at 3.00 Å and 2 Ga at 3.06 Å", "Ga": "4 P at 2.41 Å, 6 Li (2 at 2.65 and 4 at 3.06 Å) and 2 Ga at 2.98 Å [GaP₄ tetrahedron, angles 104 to 119°]", "P": "2 Ga at 2.41 Å and 7 Li at 2.51 to 3.10 Å"}, "shortest_distances_of_other_pairs_Å": {"Li–Li": 2.98}, "lowest_mixture_of_other_formulas": [{"formula": "Li3P", "space_group": "P6_3/mmc", "share_of_atoms": 0.667, "formation_energy_eV_per_atom": -0.799, "structure_is_from": "the Materials Project"}, {"formula": "GaP", "space_group": "F-43m", "share_of_atoms": 0.333, "formation_energy_eV_per_atom": -0.526, "structure_is_from": "the Materials Project"}], "energy_above_that_mixture_meV_per_atom": 38}, "measured": ["Measured on Li3GaP2 (Cmce): band gap 2.18 eV (powder, UV-Vis reflectance).", "Measured on Li3GaP2 (fluorite type): density 2.48 g/cm³."], "structure": {"cell": {"a": 5.299, "b": 12.513, "c": 5.958}, "sites": [["Li", "4a", 0, 0, 0.25], ["Li", "8j", 0.2368, 0.1828, 0], ["Ga", "4b", 0.5, 0, 0.25], ["P", "8j", 0.2313, 0.3849, 0]], "relaxed_in": "r²SCAN", "before_relaxation": {"source": "a calculated one, made by putting other elements into a structure from the Materials Project or the Crystallography Open Database and relaxing it with the learned potential PET-OMat", "space_group": "Ibam", "cell": {"a": 5.278, "b": 12.497, "c": 6.034}, "sites": [["Li", "4a", 0, 0, 0.25], ["Li", "8j", 0.2345, 0.1826, 0], ["Ga", "4b", 0.5, 0, 0.25], ["P", "8j", 0.2328, 0.3837, 0]]}}, "notes_on_the_results": {"notes": ["With a gap as narrow as this crystal's, r²SCAN can put the wrong valley lowest, as it does in Ge.", "Through its 4 P, Li1 shares edges with 6 Li and 2 Ga, and corners with 12 Li (Li–P–Li 124 to 136°) and 4 Ga. Through its 5 P, Li2 shares edges with 10 Li and 2 Ga, and corners with 10 Li (Li–P–Li 124 to 148°) and 6 Ga. Through its 4 P, Ga shares edges with 6 Li and 2 Ga, and corners with 16 Li.", "The formation energy is relative to bcc Li, α-Ga and black P (measured enthalpies usually start from red P or else from white P, which lies higher).", "The crystal lies 78 meV per atom above another structure of this formula, one from our own calculations in space group Cmce. That structure has a formation energy of −0.748 eV per atom and 16.3 Å³ per atom, and is listed with 24 atoms in its primitive cell. On its own mesh of k-points, that structure's gap is 1.6 eV in r²SCAN.", "No moments survive from a start with parallel spins.", "The band gap is indirect, from Γ to the zone-boundary point k = (0, 1, 0). The least direct gap lies at the zone-boundary point k = (0, 1, 0). Here k is in the reciprocal axes of the conventional cell.", "At its size, the gap in r²SCAN is typically 20 to 40% too narrow, by our tests, and can be under half the real one."]}, "run_times": {"relaxation_and_ground_state": ["The learned potential PET-MAD, first guess at the structure, which DFT may not use (12 atoms): 11 s on 4 vCPUs (Intel Xeon).", "r²SCAN single point, 2 runs (12 atoms): 9 s (200 k-points) and 10 s (48 k-points, spin-polarised) on 4 vCPUs (Intel Xeon 6975P-C).", "r²SCAN relaxation (12 atoms, 96 k-points, 5 steps): 11 s on 4 vCPUs (Intel Xeon 6975P-C).", "r²SCAN single point with band energies (12 atoms, 120 k-points, bands at 115 k-points): 7 s on 16 vCPUs (Intel Xeon).", "r²SCAN single point with band energies (12 atoms, 120 k-points, bands at 8 k-points): 6 s on 4 vCPUs (AMD EPYC).", "Together these used 5.0 vCPU-minutes."]}}